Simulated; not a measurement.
{"formula": "Fe3Pd", "space_group": "P4/mmm", "property": "optical response and colour of a metal", "method": {"name": "r²SCAN", "program": "dft", "known_error": "In our tests on 21 metals, its reflectance near 633 nm missed the measured one by 4 percentage points in the median, but by 19 to 28 in copper, TiN and AuAl₂, and in an earlier test by 38 in VN."}, "notes": ["The spectrum is that of independent particles, without local fields or spin–orbit coupling. The free electrons' damping isn't calculated, but taken as 0.1 eV. The transitions between bands are smeared by 0.1 eV, and their lifetimes, which would smooth peaks and dips, are left out.", "A reflectance is a flat surface's at normal incidence, and the colour is that of its mirror reflection in daylight. They and ε are means over polarisations. The film is free-standing and has that mean ε, and the sunlight is AM1.5G. The sphere is far smaller than the wavelength, and a value for a range is a mean over photon energy.", "These are the figures of the magnetic order that is given, and can change much with that order. The plasma energy and colour can be far off if the moments are false.", "The lowest plasmon is taken as the first energy at which ε₁ rises through zero with an ε₂ under 2, or under 5 if that zero is sharp.", "The remaining notes are on the crystal's structure and ground state.", "r²SCAN puts the magnetic metals Cr, Fe and Co too low in energy beside many of their compounds, so one that has been made can seem unstable, most of all where that element is among its competing phases.", "r²SCAN can give a metal moments that are too large, or that the real one lacks, and can choose the wrong order."], "caution": "The crystal's structure or ground state is in some doubt; see the notes after the results.", "structure": {"cell": {"a": 2.921, "c": 6.006}, "sites": [["Fe", "1a", 0, 0, 0], ["Fe", "2h", 0.5, 0.5, 0.2288], ["Pd", "1b", 0, 0, 0.5]], "relaxed_in": "r²SCAN", "starting_structure": "a calculated one from the Alexandria database"}, "values": {"unscreened_plasma_energy_of_free_electrons_eV": 5.95, "least_unscreened_plasma_energy_over_polarisations_eV": 5.88, "polarisation_of_plasmon_and_onset": "none, as they are those of the mean ε", "lowest_plasmon_eV": null, "interband_onset_eV": null, "reflectance_percent": {"450 nm": 57, "550 nm": 55, "633 nm": 56, "650 nm": 57}, "permittivity_at_633_nm": {"ε1": -3.8, "ε2": 17}, "interband_ε2": {"0.5 eV": 63, "0.75 eV": 45, "1 eV": 33, "1.25 eV": 24, "1.5 eV": 20, "2 eV": 17, "3 eV": 14, "5 eV": 5.7}, "plasmonic_quality_−ε1/ε2_at_633_nm": 0.22, "colour_CIELAB": {"L*": 79, "a*": 1, "b*": -1, "C*": 1}, "sunlight_absorbed_by_an_opaque_piece_percent": 34, "daylight_through_a_10_nm_film_percent": 24, "width_of_hyperbolic_range_eV": 0.0, "absorption_of_a_small_sphere_in_water_um2_per_um3": {"400 to 700 nm": 16, "700 to 1350 nm": 4.9}, "mean_interband_ε2_from_800_to_2500_nm": 34}, "ground_state": {"method": "r²SCAN", "program": "dft", "energy_above_hull_meV_per_atom": 22, "magnetic_order": "ferromagnetic"}, "notes_on_the_results": {"notes": ["The free electrons' plasma energy is 5.95 eV (5.9 across c and 6.1 along c). The mean ε₁ first rises through zero at 8.37 eV, but with an ε₂ of 2.4 that is too damped to count as a plasmon. With such a loss a zero counts only if its width is under a fifth of its energy, and this one's width is 4.54 eV. The mean ε has no plasmon up to 24 eV.", "The mean ε₂ of the transitions between bands is already over 1 at 0.3 eV, the lowest energy that is looked at, so no onset is given.", "The absorption of a small sphere of it in water has no strong, clear peak between 0.5 and 5 eV, but rises to 94 μm² per μm³ by 5 eV. The sphere's plasmon needs ε₁ near −3.5 and a small ε₂.", "The remaining notes are on the crystal's structure and ground state.", "The crystal's relaxation moved far from the starting structure.", "The crystal's relaxation began in space group Cmmm with 4 atoms in the primitive cell, and ended within 0.03 Å of the higher symmetry of space group P4/mmm.", "The crystal lies 22 meV per atom above another structure of this formula, one from our own calculations in space group P4/nmm."]}, "run_times": {"this_property": ["r²SCAN single point with independent-particle optics (4 atoms, 4,096 k-points, 37 empty bands, k·p interpolation between the k-points, spin-polarised): 7.6 min on 16 vCPUs (AMD EPYC)."]}}